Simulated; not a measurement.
{"formula": "Ra4ScWReO12", "space_group": "R3m", "property": "relaxed structure and formation energy", "method": {"name": "r²SCAN", "program": "dft", "known_error": "On oxides and halides in our tests, it missed measured formation enthalpies by 0.07 eV per atom and volumes by 1% on average."}, "notes": ["A learned potential took the relaxation's first steps, and DFT finished it. No distortion of lower symmetry was looked for, except any that an order of spins or orbitals brings, so the crystal may be unstable against one.", "The values with spin–orbit coupling rest on a further run, with no atom moved. All the others leave it out.", "The hull is built from a list of measured and predicted phases of these elements, in the same method. Most of those were relaxed by a learned potential and then loosely by DFT, which in a few left the potential's cell as it was.", "In our tests the cohesive energies of 22 transition metals missed by 0.4 eV per atom on average, and a compound carries its elements' errors in proportion.", "A label such as Ra1 counts that element's sites, in the structure's order.", "Our list of phases has no other structure of this formula, so none was compared.", "Nearly all the compounds of Ra from which the hull is built are copies of like elements' compounds, so a missing competing phase is likelier than usual.", "Radium has no stable isotope, so this crystal is radioactive.", "The gap in r²SCAN is typically 20 to 30% too narrow, by our tests.", "With spin–orbit coupling a gap in r²SCAN is usually too narrow, so it needn't be nearer the real one than the gap without."], "values": {"formation_energy_eV_per_atom": -2.863, "energy_above_hull_meV_per_atom": 0, "cohesive_energy_eV_per_atom": 5.99, "band_gap_eV": 2.35, "gap_is_direct": false, "least_direct_gap_eV": 2.38, "density_g_per_cm3": 8.89, "volume_Å3_per_atom": 14.86, "magnetic_order": "none", "formation_energy_with_spin_orbit_eV_per_atom": -2.855, "band_gap_with_spin_orbit_eV": 2.23, "least_direct_gap_with_spin_orbit_eV": 2.34, "dimensions_of_bonding": 3, "is_polar": true, "nearest_neighbours_Å": {"Re–O": 1.82, "W–O": 1.83, "Sc–O": 2.08, "Ra–O": 2.83}, "neighbours": {"Ra1 and Ra4": "12 O at 2.83 to 2.94 Å [RaO₁₂ cuboctahedron]", "Ra2 and Ra3": "12 O at 2.91 to 3.13 Å [RaO₁₂ anticuboctahedron]", "Sc": "6 O (3 at 2.08 and 3 at 2.23 Å) [ScO₆ octahedron]", "W": "6 O (3 at 1.83 and 3 at 2.07 Å) [WO₆ octahedron, uneven bonds, angles 86 to 97°]", "Re": "6 O (3 at 1.82 and 3 at 1.97 Å) [ReO₆ octahedron, angles 88 to 95°]", "O1": "1 W at 1.83 Å and 4 Ra (1 at 2.83, 1 at 2.91 and 2 at 2.95 Å)", "O2": "1 Re at 1.97 Å, 1 Sc at 2.23 Å (Re–O–Sc 179°) and 4 Ra (2 at 2.93, 1 at 2.94 and 1 at 3.13 Å)", "O3": "1 W at 2.07 Å, 1 Sc at 2.08 Å (W–O–Sc 175°) and 4 Ra (1 at 2.88, 2 at 2.93 and 1 at 3.08 Å)", "O4": "1 Re at 1.82 Å and 4 Ra (1 at 2.87, 2 at 2.96 and 1 at 3.01 Å)"}, "shortest_distances_of_other_pairs_Å": {"Ra–Sc": 3.57, "Ra–Re": 3.6, "Ra–W": 3.61, "Ra–Ra": 3.91}, "lowest_mixture_of_other_formulas": [{"formula": "Ra16Re6O37", "space_group": "C2/m", "share_of_atoms": 0.427, "formation_energy_eV_per_atom": -2.545, "structure_is_by_analogy": true}, {"formula": "Ra3W2O9", "space_group": "R-3c", "share_of_atoms": 0.368, "formation_energy_eV_per_atom": -2.864, "structure_is_by_analogy": true}, {"formula": "Sc2O3", "space_group": "Ia-3", "share_of_atoms": 0.128, "formation_energy_eV_per_atom": -3.857, "structure_is_from": "the Materials Project"}, {"formula": "Ra5Re3O16", "space_group": "P6_3cm", "share_of_atoms": 0.063, "formation_energy_eV_per_atom": -2.418, "structure_is_by_analogy": true}, {"formula": "Ra2ScReO6", "space_group": "Fm-3m", "share_of_atoms": 0.013, "formation_energy_eV_per_atom": -2.845, "structure_is_by_analogy": true}], "energy_above_that_mixture_meV_per_atom": -36}, "structure": {"cell": {"a": 5.858, "c": 28.499}, "sites": [["Ra", "3a", 0, 0, 0], ["Ra", "3a", 0, 0, 0.1566], ["Ra", "3a", 0, 0, 0.4209], ["Ra", "3a", 0, 0, 0.582], ["Sc", "3a", 0, 0, 0.2927], ["W", "3a", 0, 0, 0.7105], ["Re", "3a", 0, 0, 0.8716], ["O", "9b", 0.1557, 0.8443, 0.7431], ["O", "9b", 0.1557, 0.8443, 0.913], ["O", "9b", 0.1728, 0.8272, 0.3322], ["O", "9b", 0.1813, 0.8187, 0.5046]], "relaxed_in": "r²SCAN", "before_relaxation": {"source": "a guess, made by putting other elements into another crystal's structure, with its cell estimated from like compounds, by learned potentials and a fit to DFT's volumes", "space_group": "R3m", "cell": {"a": 5.887, "c": 28.571}, "sites": [["Ra", "3a", 0, 0, 0], ["Ra", "3a", 0, 0, 0.1593], ["Ra", "3a", 0, 0, 0.4209], ["Ra", "3a", 0, 0, 0.5817], ["Sc", "3a", 0, 0, 0.2918], ["W", "3a", 0, 0, 0.7107], ["Re", "3a", 0, 0, 0.8715], ["O", "9b", 0.1557, 0.8443, 0.7432], ["O", "9b", 0.1572, 0.8428, 0.9137], ["O", "9b", 0.1742, 0.8258, 0.3326], ["O", "9b", 0.1797, 0.8203, 0.5046]]}}, "notes_on_the_results": {"notes": ["Through its 12 O, each Ra shares faces with 7 Ra, 1 to 3 Sc, 0 to 3 W and 0 to 3 Re, and corners with 9 Ra, 0 to 3 W and 0 to 3 Re. Through its 6 O, Sc shares faces with 8 Ra, and corners with 3 W and 3 Re. Through its 6 O, W shares faces with 7 Ra, and corners with 3 Ra and 3 Sc. Through its 6 O, Re shares faces with 7 Ra, and corners with 3 Ra and 3 Sc.", "The formation energy is relative to bcc Ra, hcp Sc (ferromagnetic in r²SCAN, unlike the real metal; the moments lower that metal by about 40 meV per Sc atom), bcc W, hcp Re and O₂ molecules.", "The relaxed crystal is itself among the listed phases, one built by analogy with a form of Ba₄ScWReO₁₂.", "No moments survive from a start with parallel spins.", "The band gap is indirect, from the zone-boundary point k = (0, 0, 1.5) to the zone-boundary point k = (0.5, 0, 0.5). The least direct gap lies at the zone-boundary point k = (0.5, 0, 0.5). Here k is in the reciprocal axes of the conventional cell."]}, "run_times": {"relaxation_and_ground_state": ["The learned potential PET-MAD, first guess at the structure, which DFT may not use (19 atoms): 10 s on 4 vCPUs (Intel Xeon).", "r²SCAN single point, 3 runs (19 atoms): from 25 s (25 k-points) to 77 s (32 k-points, spin-polarised) on 4 vCPUs (Intel Xeon), summing to 2.9 min.", "r²SCAN relaxation (19 atoms, 32 k-points, 11 steps): 4.0 min on 4 vCPUs (Intel Xeon).", "r²SCAN single point with band energies (19 atoms, 32 k-points, bands at 40 k-points): 22 s on 16 vCPUs (Intel Xeon).", "r²SCAN single point with band energies, 2 runs (19 atoms, 32 k-points): 18 s (bands at 11 k-points) and 26 s (bands at 30 k-points) on 4 vCPUs (AMD EPYC).", "r²SCAN+SOC single point with band energies, 2 runs (19 atoms, 25 k-points): 64 s (bands at 10 k-points) and 10 min (with a search for the band edges over many further k-points) on 16 vCPUs (Intel Xeon).", "Together these used 3.6 vCPU-hours."]}}